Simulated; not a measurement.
{"formula": "Ac3NpO7", "space_group": "Cmcm", "property": "effective masses", "method": {"name": "r²SCAN without spin–orbit coupling or phonons, as the bare bands' conductivity masses, averaged over each edge's carriers at 300 K", "program": "The DFT code and BoltzTraP2 26.3.1"}, "notes": ["A carrier's mass is the harmonic mean over directions.", "The distance to the next band is the least at one k-point, among the states within 0.1 eV of the edge.", "A density-of-states mass is that of one band with both spins which would hold as many carriers.", "The moments are held in their order, which a real crystal may have lost at 300 K. Another order, even of nearly the same energy, can halve or double a heavy mass.", "In reality an actinide's 5f bands are much changed by spin–orbit coupling and by correlation, which are left out, so the figures for any edge that is made of them are only a rough guide.", "Coordinates of k are in the reciprocal axes of the conventional cell.", "The remaining notes are on the crystal's structure and ground state.", "A partly filled 5f shell has several states in r²SCAN, and a calculation can end in one that is up to 0.1 eV per atom above the lowest, with another gap and another ranking of the magnetic orders.", "The ground state's moments on neptunium are the spins alone, without the orbital moments that spin–orbit coupling brings. The real moments on neptunium, and their order, may be quite different, or they may vanish.", "r²SCAN puts the filled 5f levels of neptunium too high and the empty ones too low, so the real gap may be much wider than r²SCAN's, as it was by 1.5 to 2 eV in our tests of three dioxides.", "r²SCAN can choose the wrong magnetic order, or give one to a crystal that really has none."], "caution": "Some of these results are doubtful; see the notes after them.", "values": {"electron_mass_mₑ": 13, "electron_masses_by_direction_mₑ": {"along c": 7.3, "along b": 15, "along a": 34}, "electron_density_of_states_mass_mₑ": 5.2, "effective_density_of_conduction_states_at_300_K_per_cm3": 3e+20, "conduction_bottom_at": "zone-boundary point k = (0, 1, 0)", "distance_to_the_next_conduction_band_of_its_spin_eV": 0.01, "distance_to_the_conduction_bottom_of_the_other_spin_eV": 0.47, "hole_mass_mₑ": 5.6, "hole_masses_by_direction_mₑ": {"along c": 4.1, "along b": 5.9, "along a": 8.4}, "hole_density_of_states_mass_mₑ": 3.0, "effective_density_of_valence_states_at_300_K_per_cm3": 1.3e+20, "valence_top_at": "zone-boundary point k = (0, 1, 0)", "distance_to_the_next_valence_band_of_its_spin_eV": 0.08, "distance_to_the_valence_top_of_the_other_spin_eV": 1.6}, "structure": {"cell": {"a": 8.074, "b": 11.535, "c": 8.284}, "sites": [["Ac", "4a", 0, 0, 0], ["Ac", "8g", 0.2344, 0.2651, 0.25], ["Np", "4b", 0, 0.5, 0], ["O", "4c", 0, 0.1325, 0.25], ["O", "4c", 0, 0.4259, 0.25], ["O", "4c", 0, 0.8711, 0.25], ["O", "16h", 0.1964, 0.3797, 0.5266]], "relaxed_in": "r²SCAN", "starting_structure": "a calculated one from the Alexandria database"}, "ground_state": {"method": "r²SCAN", "program": "dft", "energy_above_hull_meV_per_atom": 0, "magnetic_order": "ferromagnetic", "kind_of_order_is_decided_in_this_method": false}, "notes_on_the_results": {"notes": ["The gap of these bands, 1.07 eV, is well under HSE06's, 3.11, so their edges may be other states than the real ones, or have other shapes.", "The remaining notes are on the crystal's structure and ground state.", "The magnetic order is undecided, since the lowest states are too close to rank with confidence.", "The gap depends on the order: in r²SCAN and on the same k-points, another state, with opposed spins and no net moment, has a gap that is 0.11 eV wider."], "on_the_method": {"known_error": "We have no test on magnets or on bands as narrow as its electrons' and holes', whose masses depend strongly on the functional, and whose real carriers often hop as small polarons."}}, "run_times": {"this_property": ["r²SCAN single point with band energies, 5 runs (22 atoms, 128 k-points, spin-polarised): from 49 s (bands at 37 k-points) to 3.8 min (bands at 320 k-points) on 16 vCPUs, summing to 13 min.", "BoltzTraP2, band interpolation and Boltzmann transport (22 atoms, 10 bands, 182 irreducible k-points): 4 s on 4 vCPUs (Intel Xeon).", "Together these used 3.4 vCPU-hours."]}}